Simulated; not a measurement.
{"formula": "Lu2SiO5", "space_group": "C2/c", "property": "shifts of the vibrations at Γ with pressure", "method": {"name": "harmonic modes at Γ, from force constants by perturbation theory in r²SCAN, in cells with 2% less and more volume, with the shape and atoms relaxed", "program": "The DFT code, with our own scripts for the modes and their slopes", "known_error": "In our tests on 14 insulators without moments, half of 62 measured slopes, all under 10 cm⁻¹ per GPa, were met within 0.4, and nine in ten within 1.1."}, "notes": ["A Grüneisen parameter is −d ln ν/d ln V, and a slope is that times the frequency over the bulk modulus, both at zero pressure and 0 K.", "In our tests, two codes' Grüneisen parameters differed by up to 0.15 for lines above 170 cm⁻¹, and mostly by up to 0.4 for those from 90 to 150, and none under 90 was compared. For a line near 90 cm⁻¹ that pressure softens fast, they were −5.9 and −4.4.", "Polar modes are taken at their transverse frequencies.", "The cell's angles change too, so the axes' changes needn't add up to the volume's.", "The remaining notes are on the crystal's structure and ground state.", "The gap in r²SCAN is typically 20 to 30% too narrow, by our tests."], "caution": "Some of these results are doubtful; see the notes after them.", "structure": {"cell": {"a": 14.256, "b": 6.641, "c": 10.225, "beta": 122.16}, "sites": [["Lu", "8f", 0.0371, 0.2438, 0.4675], ["Lu", "8f", 0.1408, 0.1225, 0.8371], ["Si", "8f", 0.1823, 0.4076, 0.3067], ["O", "8f", 0.0177, 0.0969, 0.8976], ["O", "8f", 0.0889, 0.4918, 0.1367], ["O", "8f", 0.1203, 0.2108, 0.325], ["O", "8f", 0.2018, 0.1502, 0.6769], ["O", "8f", 0.202, 0.4281, 0.9367]], "relaxed_in": "r²SCAN", "starting_structure": "a measured one from the Crystallography Open Database"}, "values": {"highest_mode_slope_cm-1_per_GPa": 6.7, "highest_mode_gruneisen_parameter": 0.71, "least_gruneisen_parameter_of_modes_from_50_cm-1": null, "modes": [{"frequency_cm-1": 56, "symmetry": "Bu", "allowed_in": "infrared", "gruneisen_parameter": -6.1, "slope_cm-1_per_GPa": -3.2, "kinetic_energy_and_motion": "Lu 78%, O 19%"}, {"frequency_cm-1": 73, "symmetry": "Bg", "allowed_in": "Raman", "gruneisen_parameter": -1.1, "slope_cm-1_per_GPa": -0.8, "kinetic_energy_and_motion": "Lu 87%"}, {"frequency_cm-1": 78, "symmetry": "Ag", "allowed_in": "Raman", "gruneisen_parameter": null, "slope_cm-1_per_GPa": null, "kinetic_energy_and_motion": "Lu 81%, O 17%"}, {"frequency_cm-1": 83, "symmetry": "Bu", "allowed_in": "infrared", "gruneisen_parameter": 0.6, "slope_cm-1_per_GPa": 0.5, "kinetic_energy_and_motion": "Lu 91%"}, {"frequency_cm-1": 87, "symmetry": "Au", "allowed_in": "infrared", "gruneisen_parameter": 1.0, "slope_cm-1_per_GPa": 0.8, "kinetic_energy_and_motion": "Lu 91%"}, {"frequency_cm-1": 89, "symmetry": "Bg", "allowed_in": "Raman", "gruneisen_parameter": 0.3, "slope_cm-1_per_GPa": 0.3, "kinetic_energy_and_motion": "Lu 89%"}, {"frequency_cm-1": 91, "symmetry": "Ag", "allowed_in": "Raman", "gruneisen_parameter": 4.1, "slope_cm-1_per_GPa": 3.5, "kinetic_energy_and_motion": "Lu 89%"}, {"frequency_cm-1": 93, "symmetry": "Au", "allowed_in": "infrared", "gruneisen_parameter": -1.0, "slope_cm-1_per_GPa": -0.9, "kinetic_energy_and_motion": "Lu 92%"}, {"frequency_cm-1": 113, "symmetry": "Bu", "allowed_in": "infrared", "gruneisen_parameter": 2.0, "slope_cm-1_per_GPa": 2.1, "kinetic_energy_and_motion": "Lu 82%, O 16%"}, {"frequency_cm-1": 113, "symmetry": "Au", "allowed_in": "infrared", "gruneisen_parameter": 1.2, "slope_cm-1_per_GPa": 1.2, "kinetic_energy_and_motion": "Lu 93%"}, {"frequency_cm-1": 115, "symmetry": "Bg", "allowed_in": "Raman", "gruneisen_parameter": 2.9, "slope_cm-1_per_GPa": 3.1, "kinetic_energy_and_motion": "Lu 91%"}, {"frequency_cm-1": 120, "symmetry": "Ag", "allowed_in": "Raman", "gruneisen_parameter": 0.3, "slope_cm-1_per_GPa": 0.4, "kinetic_energy_and_motion": "Lu 56%, O 32%"}, {"frequency_cm-1": 125, "symmetry": "Bg", "allowed_in": "Raman", "gruneisen_parameter": 0.4, "slope_cm-1_per_GPa": 0.4, "kinetic_energy_and_motion": "Lu 91%"}, {"frequency_cm-1": 134, "symmetry": "Ag", "allowed_in": "Raman", "gruneisen_parameter": 1.8, "slope_cm-1_per_GPa": 2.2, "kinetic_energy_and_motion": "Lu 93%"}, {"frequency_cm-1": 142, "symmetry": "Ag", "allowed_in": "Raman", "gruneisen_parameter": 0.8, "slope_cm-1_per_GPa": 1.1, "kinetic_energy_and_motion": "Lu 91%"}, {"frequency_cm-1": 147, "symmetry": "Bg", "allowed_in": "Raman", "gruneisen_parameter": 0.5, "slope_cm-1_per_GPa": 0.7, "kinetic_energy_and_motion": "Lu 88%"}, {"frequency_cm-1": 152, "symmetry": "Bg", "allowed_in": "Raman", "gruneisen_parameter": 0.5, "slope_cm-1_per_GPa": 0.8, "kinetic_energy_and_motion": "O 74%"}, {"frequency_cm-1": 154, "symmetry": "Au", "allowed_in": "infrared", "gruneisen_parameter": 3.0, "slope_cm-1_per_GPa": 4.3, "kinetic_energy_and_motion": "Lu 77%, O 21%"}, {"frequency_cm-1": 155, "symmetry": "Ag", "allowed_in": "Raman", "gruneisen_parameter": 0.3, "slope_cm-1_per_GPa": 0.5, "kinetic_energy_and_motion": "Lu 54%, O 40%"}, {"frequency_cm-1": 156, "symmetry": "Bu", "allowed_in": "infrared", "gruneisen_parameter": 0.4, "slope_cm-1_per_GPa": 0.6, "kinetic_energy_and_motion": "O 72%, Lu 19%"}, {"frequency_cm-1": 169, "symmetry": "Au", "allowed_in": "infrared", "gruneisen_parameter": 1.0, "slope_cm-1_per_GPa": 1.6, "kinetic_energy_and_motion": "Lu 86%"}, {"frequency_cm-1": 169, "symmetry": "Bu", "allowed_in": "infrared", "gruneisen_parameter": 1.5, "slope_cm-1_per_GPa": 2.4, "kinetic_energy_and_motion": "Lu 92%"}, {"frequency_cm-1": 173, "symmetry": "Bg", "allowed_in": "Raman", "gruneisen_parameter": 1.42, "slope_cm-1_per_GPa": 2.3, "kinetic_energy_and_motion": "Lu 66%, O 34%"}, {"frequency_cm-1": 190, "symmetry": "Au", "allowed_in": "infrared", "gruneisen_parameter": 0.84, "slope_cm-1_per_GPa": 1.5, "kinetic_energy_and_motion": "O 74%, Si 16%; shifts SiO₄ groups"}, {"frequency_cm-1": 190, "symmetry": "Ag", "allowed_in": "Raman", "gruneisen_parameter": 0.97, "slope_cm-1_per_GPa": 1.7, "kinetic_energy_and_motion": "Lu 85%"}, {"frequency_cm-1": 198, "symmetry": "Bg", "allowed_in": "Raman", "gruneisen_parameter": 2.45, "slope_cm-1_per_GPa": 4.6, "kinetic_energy_and_motion": "O 77%, Lu 15%"}, {"frequency_cm-1": 201, "symmetry": "Bu", "allowed_in": "infrared", "gruneisen_parameter": 3.23, "slope_cm-1_per_GPa": 6.1, "kinetic_energy_and_motion": "O 74%, Lu 15%"}, {"frequency_cm-1": 211, "symmetry": "Au", "allowed_in": "infrared", "gruneisen_parameter": 0.39, "slope_cm-1_per_GPa": 0.8, "kinetic_energy_and_motion": "O 77%, Lu 20%"}, {"frequency_cm-1": 213, "symmetry": "Bg", "allowed_in": "Raman", "gruneisen_parameter": 1.15, "slope_cm-1_per_GPa": 2.3, "kinetic_energy_and_motion": "O 69%, Lu 30%; turns SiO₄ groups"}, {"frequency_cm-1": 218, "symmetry": "Ag", "allowed_in": "Raman", "gruneisen_parameter": 1.01, "slope_cm-1_per_GPa": 2.1, "kinetic_energy_and_motion": "O 81%"}, {"frequency_cm-1": 218, "symmetry": "Bu", "allowed_in": "infrared", "gruneisen_parameter": 0.67, "slope_cm-1_per_GPa": 1.4, "kinetic_energy_and_motion": "O 78%"}, {"frequency_cm-1": 228, "symmetry": "Ag", "allowed_in": "Raman", "gruneisen_parameter": 1.57, "slope_cm-1_per_GPa": 3.4, "kinetic_energy_and_motion": "O 81%"}, {"frequency_cm-1": 230, "symmetry": "Au", "allowed_in": "infrared", "gruneisen_parameter": 0.7, "slope_cm-1_per_GPa": 1.5, "kinetic_energy_and_motion": "O 69%, Si 16%, Lu 15%"}, {"frequency_cm-1": 247, "symmetry": "Bu", "allowed_in": "infrared", "gruneisen_parameter": 1.07, "slope_cm-1_per_GPa": 2.5, "kinetic_energy_and_motion": "O 72%, Lu 20%"}, {"frequency_cm-1": 249, "symmetry": "Au", "allowed_in": "infrared", "gruneisen_parameter": 1.06, "slope_cm-1_per_GPa": 2.5, "kinetic_energy_and_motion": "O 72%, Si 16%; shifts SiO₄ groups"}, {"frequency_cm-1": 264, "symmetry": "Ag", "allowed_in": "Raman", "gruneisen_parameter": 1.12, "slope_cm-1_per_GPa": 2.8, "kinetic_energy_and_motion": "O 76%, Si 15%"}, {"frequency_cm-1": 267, "symmetry": "Bg", "allowed_in": "Raman", "gruneisen_parameter": 1.23, "slope_cm-1_per_GPa": 3.1, "kinetic_energy_and_motion": "O 64%, Si 29%; shifts SiO₄ groups"}, {"frequency_cm-1": 282, "symmetry": "Bu", "allowed_in": "infrared", "gruneisen_parameter": 1.15, "slope_cm-1_per_GPa": 3.0, "kinetic_energy_and_motion": "O 74%; stretches Lu–O"}, {"frequency_cm-1": 299, "symmetry": "Au", "allowed_in": "infrared", "gruneisen_parameter": 1.39, "slope_cm-1_per_GPa": 3.9, "kinetic_energy_and_motion": "O 76%; stretches Lu–O"}, {"frequency_cm-1": 301, "symmetry": "Bu", "allowed_in": "infrared", "gruneisen_parameter": 2.07, "slope_cm-1_per_GPa": 5.9, "kinetic_energy_and_motion": "O 94%; stretches Lu–O"}, {"frequency_cm-1": 310, "symmetry": "Bu", "allowed_in": "infrared", "gruneisen_parameter": 0.34, "slope_cm-1_per_GPa": 1.0, "kinetic_energy_and_motion": "O 75%; stretches Lu–O"}, {"frequency_cm-1": 314, "symmetry": "Bg", "allowed_in": "Raman", "gruneisen_parameter": 0.79, "slope_cm-1_per_GPa": 2.4, "kinetic_energy_and_motion": "O 76%, Si 18%; stretches Lu–O"}, {"frequency_cm-1": 317, "symmetry": "Ag", "allowed_in": "Raman", "gruneisen_parameter": 1.26, "slope_cm-1_per_GPa": 3.8, "kinetic_energy_and_motion": "O 72%, Si 22%; shifts SiO₄ groups"}, {"frequency_cm-1": 326, "symmetry": "Bg", "allowed_in": "Raman", "gruneisen_parameter": 0.64, "slope_cm-1_per_GPa": 2.0, "kinetic_energy_and_motion": "O 76%, Si 18%; shifts SiO₄ groups"}, {"frequency_cm-1": 343, "symmetry": "Ag", "allowed_in": "Raman", "gruneisen_parameter": 0.84, "slope_cm-1_per_GPa": 2.7, "kinetic_energy_and_motion": "O 84%; turns SiO₄ groups"}, {"frequency_cm-1": 344, "symmetry": "Au", "allowed_in": "infrared", "gruneisen_parameter": 1.49, "slope_cm-1_per_GPa": 4.8, "kinetic_energy_and_motion": "O 97%; stretches Lu–O"}, {"frequency_cm-1": 350, "symmetry": "Au", "allowed_in": "infrared", "gruneisen_parameter": 0.43, "slope_cm-1_per_GPa": 1.4, "kinetic_energy_and_motion": "O 85%; turns SiO₄ groups"}, {"frequency_cm-1": 357, "symmetry": "Bg", "allowed_in": "Raman", "gruneisen_parameter": 1.07, "slope_cm-1_per_GPa": 3.6, "kinetic_energy_and_motion": "O 97%; stretches Lu–O"}, {"frequency_cm-1": 373, "symmetry": "Ag", "allowed_in": "Raman", "gruneisen_parameter": 1.19, "slope_cm-1_per_GPa": 4.2, "kinetic_energy_and_motion": "O 96%; stretches Lu–O"}, {"frequency_cm-1": 376, "symmetry": "Bg", "allowed_in": "Raman", "gruneisen_parameter": 0.67, "slope_cm-1_per_GPa": 2.4, "kinetic_energy_and_motion": "O 89%; stretches Lu–O"}, {"frequency_cm-1": 380, "symmetry": "Bu", "allowed_in": "infrared", "gruneisen_parameter": 0.85, "slope_cm-1_per_GPa": 3.0, "kinetic_energy_and_motion": "O 94%; stretches Lu–O"}, {"frequency_cm-1": 383, "symmetry": "Au", "allowed_in": "infrared", "gruneisen_parameter": 0.85, "slope_cm-1_per_GPa": 3.1, "kinetic_energy_and_motion": "O 90%; stretches Lu–O"}, {"frequency_cm-1": 402, "symmetry": "Ag", "allowed_in": "Raman", "gruneisen_parameter": 0.73, "slope_cm-1_per_GPa": 2.8, "kinetic_energy_and_motion": "O 94%; stretches Lu–O"}, {"frequency_cm-1": 409, "symmetry": "Bg", "allowed_in": "Raman", "gruneisen_parameter": 0.88, "slope_cm-1_per_GPa": 3.4, "kinetic_energy_and_motion": "O 93%; bends SiO₄ groups"}, {"frequency_cm-1": 411, "symmetry": "Ag", "allowed_in": "Raman", "gruneisen_parameter": 0.36, "slope_cm-1_per_GPa": 1.4, "kinetic_energy_and_motion": "O 98%; bends SiO₄ groups"}, {"frequency_cm-1": 415, "symmetry": "Bu", "allowed_in": "infrared", "gruneisen_parameter": 0.87, "slope_cm-1_per_GPa": 3.4, "kinetic_energy_and_motion": "O 87%; bends SiO₄ groups"}, {"frequency_cm-1": 427, "symmetry": "Ag", "allowed_in": "Raman", "gruneisen_parameter": 1.04, "slope_cm-1_per_GPa": 4.2, "kinetic_energy_and_motion": "O 87%; stretches Lu–O"}, {"frequency_cm-1": 428, "symmetry": "Au", "allowed_in": "infrared", "gruneisen_parameter": 0.81, "slope_cm-1_per_GPa": 3.3, "kinetic_energy_and_motion": "O 91%"}, {"frequency_cm-1": 436, "symmetry": "Bg", "allowed_in": "Raman", "gruneisen_parameter": 0.41, "slope_cm-1_per_GPa": 1.7, "kinetic_energy_and_motion": "O 96%; bends SiO₄ groups"}, {"frequency_cm-1": 441, "symmetry": "Au", "allowed_in": "infrared", "gruneisen_parameter": 0.3, "slope_cm-1_per_GPa": 1.3, "kinetic_energy_and_motion": "O 87%; bends SiO₄ groups"}, {"frequency_cm-1": 471, "symmetry": "Bu", "allowed_in": "infrared", "gruneisen_parameter": 0.13, "slope_cm-1_per_GPa": 0.6, "kinetic_energy_and_motion": "O 88%; bends SiO₄ groups"}, {"frequency_cm-1": 517, "symmetry": "Bu", "allowed_in": "infrared", "gruneisen_parameter": 0.18, "slope_cm-1_per_GPa": 0.9, "kinetic_energy_and_motion": "O 75%, Si 24%; bends SiO₄ groups"}, {"frequency_cm-1": 518, "symmetry": "Bg", "allowed_in": "Raman", "gruneisen_parameter": 0.43, "slope_cm-1_per_GPa": 2.1, "kinetic_energy_and_motion": "O 73%, Si 25%; bends SiO₄ groups"}, {"frequency_cm-1": 523, "symmetry": "Bu", "allowed_in": "infrared", "gruneisen_parameter": 0.47, "slope_cm-1_per_GPa": 2.3, "kinetic_energy_and_motion": "O 79%, Si 19%; bends SiO₄ groups"}, {"frequency_cm-1": 523, "symmetry": "Au", "allowed_in": "infrared", "gruneisen_parameter": 0.31, "slope_cm-1_per_GPa": 1.5, "kinetic_energy_and_motion": "O 80%, Si 19%; bends SiO₄ groups"}, {"frequency_cm-1": 526, "symmetry": "Ag", "allowed_in": "Raman", "gruneisen_parameter": 0.33, "slope_cm-1_per_GPa": 1.6, "kinetic_energy_and_motion": "O 73%, Si 26%; bends SiO₄ groups"}, {"frequency_cm-1": 541, "symmetry": "Ag", "allowed_in": "Raman", "gruneisen_parameter": 0.18, "slope_cm-1_per_GPa": 0.9, "kinetic_energy_and_motion": "O 81%, Si 19%; bends SiO₄ groups"}, {"frequency_cm-1": 543, "symmetry": "Bu", "allowed_in": "infrared", "gruneisen_parameter": 0.46, "slope_cm-1_per_GPa": 2.4, "kinetic_energy_and_motion": "O 89%; bends SiO₄ groups"}, {"frequency_cm-1": 543, "symmetry": "Au", "allowed_in": "infrared", "gruneisen_parameter": 0.5, "slope_cm-1_per_GPa": 2.6, "kinetic_energy_and_motion": "O 77%, Si 22%; bends SiO₄ groups"}, {"frequency_cm-1": 554, "symmetry": "Bg", "allowed_in": "Raman", "gruneisen_parameter": 0.33, "slope_cm-1_per_GPa": 1.7, "kinetic_energy_and_motion": "O 76%, Si 23%; bends SiO₄ groups"}, {"frequency_cm-1": 558, "symmetry": "Ag", "allowed_in": "Raman", "gruneisen_parameter": 0.64, "slope_cm-1_per_GPa": 3.4, "kinetic_energy_and_motion": "O 76%, Si 24%; bends SiO₄ groups"}, {"frequency_cm-1": 567, "symmetry": "Au", "allowed_in": "infrared", "gruneisen_parameter": 0.26, "slope_cm-1_per_GPa": 1.4, "kinetic_energy_and_motion": "O 86%; bends SiO₄ groups"}, {"frequency_cm-1": 572, "symmetry": "Bg", "allowed_in": "Raman", "gruneisen_parameter": 0.52, "slope_cm-1_per_GPa": 2.8, "kinetic_energy_and_motion": "O 83%, Si 16%; bends SiO₄ groups"}, {"frequency_cm-1": 577, "symmetry": "Bu", "allowed_in": "infrared", "gruneisen_parameter": 0.65, "slope_cm-1_per_GPa": 3.6, "kinetic_energy_and_motion": "O 85%; bends SiO₄ groups"}, {"frequency_cm-1": 589, "symmetry": "Bg", "allowed_in": "Raman", "gruneisen_parameter": 0.88, "slope_cm-1_per_GPa": 4.9, "kinetic_energy_and_motion": "O 94%; stretches Lu–O"}, {"frequency_cm-1": 610, "symmetry": "Au", "allowed_in": "infrared", "gruneisen_parameter": 0.61, "slope_cm-1_per_GPa": 3.5, "kinetic_energy_and_motion": "O 92%; stretches Lu–O"}, {"frequency_cm-1": 624, "symmetry": "Ag", "allowed_in": "Raman", "gruneisen_parameter": 0.72, "slope_cm-1_per_GPa": 4.2, "kinetic_energy_and_motion": "O 95%; stretches Lu–O"}, {"frequency_cm-1": 879, "symmetry": "Bu", "allowed_in": "infrared", "gruneisen_parameter": 0.53, "slope_cm-1_per_GPa": 4.4, "kinetic_energy_and_motion": "O 99%; stretches Si–O symmetrically"}, {"frequency_cm-1": 879, "symmetry": "Bg", "allowed_in": "Raman", "gruneisen_parameter": 0.62, "slope_cm-1_per_GPa": 5.2, "kinetic_energy_and_motion": "O 83%, Si 17%; stretches Si–O"}, {"frequency_cm-1": 882, "symmetry": "Bu", "allowed_in": "infrared", "gruneisen_parameter": 0.56, "slope_cm-1_per_GPa": 4.7, "kinetic_energy_and_motion": "O 63%, Si 37%; stretches Si–O antisymmetrically"}, {"frequency_cm-1": 887, "symmetry": "Au", "allowed_in": "infrared", "gruneisen_parameter": 0.58, "slope_cm-1_per_GPa": 4.8, "kinetic_energy_and_motion": "O 99%; stretches Si–O symmetrically"}, {"frequency_cm-1": 889, "symmetry": "Ag", "allowed_in": "Raman", "gruneisen_parameter": 0.65, "slope_cm-1_per_GPa": 5.4, "kinetic_energy_and_motion": "O 86%; stretches Si–O"}, {"frequency_cm-1": 896, "symmetry": "Au", "allowed_in": "infrared", "gruneisen_parameter": 0.65, "slope_cm-1_per_GPa": 5.5, "kinetic_energy_and_motion": "O 64%, Si 36%; stretches Si–O antisymmetrically"}, {"frequency_cm-1": 913, "symmetry": "Bg", "allowed_in": "Raman", "gruneisen_parameter": 0.42, "slope_cm-1_per_GPa": 3.6, "kinetic_energy_and_motion": "O 80%, Si 20%; stretches Si–O"}, {"frequency_cm-1": 914, "symmetry": "Ag", "allowed_in": "Raman", "gruneisen_parameter": 0.49, "slope_cm-1_per_GPa": 4.2, "kinetic_energy_and_motion": "O 76%, Si 24%; stretches Si–O"}, {"frequency_cm-1": 915, "symmetry": "Bu", "allowed_in": "infrared", "gruneisen_parameter": 0.41, "slope_cm-1_per_GPa": 3.6, "kinetic_energy_and_motion": "O 57%, Si 43%; stretches Si–O antisymmetrically"}, {"frequency_cm-1": 925, "symmetry": "Au", "allowed_in": "infrared", "gruneisen_parameter": 0.44, "slope_cm-1_per_GPa": 3.9, "kinetic_energy_and_motion": "O 56%, Si 44%; stretches Si–O antisymmetrically"}, {"frequency_cm-1": 957, "symmetry": "Ag", "allowed_in": "Raman", "gruneisen_parameter": 0.49, "slope_cm-1_per_GPa": 4.4, "kinetic_energy_and_motion": "O 61%, Si 39%; stretches Si–O antisymmetrically"}, {"frequency_cm-1": 965, "symmetry": "Au", "allowed_in": "infrared", "gruneisen_parameter": 0.97, "slope_cm-1_per_GPa": 8.8, "kinetic_energy_and_motion": "O 58%, Si 42%; stretches Si–O antisymmetrically"}, {"frequency_cm-1": 969, "symmetry": "Ag", "allowed_in": "Raman", "gruneisen_parameter": 0.66, "slope_cm-1_per_GPa": 6.0, "kinetic_energy_and_motion": "O 61%, Si 39%; stretches Si–O antisymmetrically"}, {"frequency_cm-1": 974, "symmetry": "Bu", "allowed_in": "infrared", "gruneisen_parameter": 1.0, "slope_cm-1_per_GPa": 9.2, "kinetic_energy_and_motion": "O 60%, Si 40%; stretches Si–O antisymmetrically"}, {"frequency_cm-1": 984, "symmetry": "Bg", "allowed_in": "Raman", "gruneisen_parameter": null, "slope_cm-1_per_GPa": null, "kinetic_energy_and_motion": "O 61%, Si 39%; stretches Si–O antisymmetrically"}, {"frequency_cm-1": 1005, "symmetry": "Bg", "allowed_in": "Raman", "gruneisen_parameter": 0.71, "slope_cm-1_per_GPa": 6.7, "kinetic_energy_and_motion": "O 60%, Si 40%; stretches Si–O antisymmetrically"}], "bulk_modulus_GPa": 106, "percent_change_of_axes_for_1_percent_of_volume": {"a": 0.14, "b": 0.38, "c": 0.42}}, "measured": ["Measured: bulk modulus 135 GPa.", "Measured: bulk modulus 113 GPa (polycrystal, 295 K, impulse excitation)."], "ground_state": {"method": "r²SCAN", "program": "dft", "energy_above_hull_meV_per_atom": 0, "magnetic_order": "none"}, "notes_on_the_results": {"notes": ["The lines at 78 and 984 cm⁻¹ move too unevenly on the two sides to have a single slope. Squeezing and stretching give Grüneisen parameters of −0.11 and −2.58 at 78 cm⁻¹; 0.26 and 0.45 at 984 cm⁻¹. Any other figure for such a line is the mean of the two sides', and counts as no value.", "A separate calculation of its harmonic spectrum, by frozen waves, found no imaginary mode at its own wavevectors.", "The remaining notes are on the crystal's structure and ground state.", "An estimate puts this formula's other structure higher. It rests on a stored DFT result in the DFT code's r²SCAN."]}, "run_times": {"this_property": ["r²SCAN relaxation in a fixed cell, 9 runs (32 atoms, 108 k-points): from 28 s (2 steps) to 58 s (5 steps) on 16 vCPUs (AMD EPYC), summing to 7.3 min.", "r²SCAN DFPT Γ-point phonons with their ground state, 3 runs (32 atoms, 30 k-points): 1.9 to 2.4 min each on 16 vCPUs (AMD EPYC), summing to 6.3 min.", "Together these used 3.6 vCPU-hours."]}}